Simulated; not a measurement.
{"material": "amorphous Ga₂Hf₂O₇ on GaAs", "family": "amorphous insulators on silicon, germanium and other cubic channels", "design": {"channel": "GaAs", "host": "Ga", "guest": "Hf", "share": 0.5, "nitrogen": 0}, "what": "one periodic stack of amorphous Ga₂Hf₂O₇ and GaAs(001), with two interfaces", "formula": "Ga74Hf26As40O103", "method": "A stack is periodic, with two abrupt interfaces on GaAs(001), and has no native oxide, interlayer, hydrogen or fixed charge. Both of the channel's faces end in Ga. The insulator has just enough extra anions to take the electrons of the faces' cut bonds. The insulator was melted and quenched between the faces by the learned potential PET-MAD, with every mass set to 25 u, under restraints that keep the channel whole, its back bonds free of anions, the anions apart and the film unpolarised. Then r²SCAN relaxed it for up to about eight steps at one k-point, with the channel's inner planes held, and lined up the two sides by the potentials at their atoms. The insulator's edges are medians over 6 cells of the glass alone, which PET-MAD quenched and r²SCAN relaxed. They are from PBE0 with 1/ε∞ of exact exchange, in one snapshot of PET-MAD's zero-point and 300 K vibrations. The channel's edges are HSE06's at r²SCAN's lattice, with the valence edge raised as spin–orbit coupling raises r²SCAN's. The code is our DFT code, but for the channel's lattice and spin–orbit shift and the glass's ε∞, which are VASP's.", "check_against_measurements": {"summary": "This method failed its check, against internal photoemission from one group on 12 channels and photoemission from seven groups on silicon. Between channels, a change in the insulator's conduction edge over the channel's valence edge was 0.68 eV off (root mean square), where 0.5 was allowed and predicting no change gives 0.70. A change of insulator was 0.69 eV off for electrons, against 0.64, and 0.87 for holes, against 0.92. Without silica, both were about twice as far off as predicting no change. Against internal photoemission, the conduction edges of insulators other than silica lay 0.5 eV too low on silicon, on average, and 0.5 eV too high on germanium. Barriers for holes were 0.7 eV too high on average, and Al₂O₃'s and HfO₂'s on silicon 0.9 to 2.3 eV too high. Nine of the alloy channels weren't compared, SiGe among them. The channel's gap, which the barrier for electrons subtracts, is unchecked, as are the density, the permittivity and the bonds.", "properties": {}}, "caveats": ["The potential feels no long-range field, and it sets where the ions near the interface end up, and so the interface's dipole. Melting eight pairs again in r²SCAN moved their mean barriers by up to 0.7 eV, and the standard errors leave that out.", "A stack has a gap if r²SCAN gives it over 0.3 eV at its one k-point. The others are averaged in, and the mean is unsound if they are the majority.", "By our own rule, a cell is partly crystallised if its cations' strongest Bragg peak is over half a perfect crystal's. Glassy ones have 0.15 to 0.4 of it, and some lie between.", "The hybrid's gaps of these glasses can miss those of real films by about 2 eV either way. Silica's is 9.9 eV against a measured 8.9 (Afanas'ev and Stesmans, 2000)."], "this_stack": {"electron_barrier_ev": 1.313, "hole_barrier_ev": 3.052, "r2scan_gap_at_one_k_point_ev": 1.803}, "mean_of_all_stacks": {"electron_barrier_ev": 1.384, "hole_barrier_ev": 2.981, "percent_with_a_gap": 100.0}, "partly_crystallised": false, "strongest_bragg_peak_of_the_cations": 0.184, "mean_atom_of_the_channel_faces": {"bonds_to_insulator_anions": 2.062, "bonds_to_insulator_cations": 0.125, "bonds_along_the_face": 0.0, "share_with_under_four_bonds": 0.0}, "largest_force_left_ev_angstrom": 0.089, "quench_ps": 14.7, "structure_from_learned_potential": {"lattice_angstrom": [[11.336, 0.0, 0.0], [0.0, 11.336, 0.0], [0.0, 0.0, 32.176]], "sites_fractional": [["Ga", 0.9825, 0.9722, 0.4491], ["Ga", 0.29, 0.2504, 0.4472], ["Ga", 0.0639, 0.4975, 0.4461], ["Ga", 0.272, 0.7831, 0.4348], ["Ga", 0.5039, 0.0085, 0.4381], ["Ga", 0.727, 0.2448, 0.4332], ["Ga", 0.475, 0.4664, 0.4456], ["Ga", 0.7707, 0.7661, 0.438], ["As", 0.1471, 0.3619, 0.3984], ["As", 0.3784, 0.1257, 0.3939], ["As", 0.1182, 0.8817, 0.3967], ["As", 0.3751, 0.6209, 0.3985], ["As", 0.6221, 0.3905, 0.3941], ["As", 0.8838, 0.1253, 0.4022], ["As", 0.6287, 0.8746, 0.3966], ["As", 0.8949, 0.6183, 0.402], ["Ga", 0.0047, 0.2495, 0.3548], ["Ga", 0.2483, 0.0025, 0.3522], ["Ga", 0.9991, 0.7482, 0.3532], ["Ga", 0.2513, 0.5012, 0.3527], ["Ga", 0.5016, 0.2545, 0.3515], ["Ga", 0.7551, 0.0031, 0.3541], ["Ga", 0.5013, 0.7468, 0.3536], ["Ga", 0.7602, 0.5097, 0.3534], ["As", 0.125, 0.125, 0.3083], ["As", 0.375, 0.375, 0.3083], ["As", 0.125, 0.625, 0.3083], ["As", 0.375, 0.875, 0.3083], ["As", 0.625, 0.125, 0.3083], ["As", 0.875, 0.375, 0.3083], ["As", 0.625, 0.625, 0.3083], ["As", 0.875, 0.875, 0.3083], ["Ga", 0.0, 0.0, 0.2642], ["Ga", 0.25, 0.25, 0.2642], ["Ga", 0.0, 0.5, 0.2642], ["Ga", 0.25, 0.75, 0.2642], ["Ga", 0.5, 0.0, 0.2642], ["Ga", 0.75, 0.25, 0.2642], ["Ga", 0.5, 0.5, 0.2642], ["Ga", 0.75, 0.75, 0.2642], ["As", 0.125, 0.375, 0.2202], ["As", 0.375, 0.125, 0.2202], ["As", 0.125, 0.875, 0.2202], ["As", 0.375, 0.625, 0.2202], ["As", 0.625, 0.375, 0.2202], ["As", 0.875, 0.125, 0.2202], ["As", 0.625, 0.875, 0.2202], ["As", 0.875, 0.625, 0.2202], ["Ga", 0.0, 0.25, 0.1762], ["Ga", 0.25, 0.0, 0.1762], ["Ga", 0.0, 0.75, 0.1762], ["Ga", 0.25, 0.5, 0.1762], ["Ga", 0.5, 0.25, 0.1762], ["Ga", 0.75, 0.0, 0.1762], ["Ga", 0.5, 0.75, 0.1762], ["Ga", 0.75, 0.5, 0.1762], ["As", 0.125, 0.125, 0.1321], ["As", 0.375, 0.375, 0.1321], ["As", 0.125, 0.625, 0.1321], ["As", 0.375, 0.875, 0.1321], ["As", 0.625, 0.125, 0.1321], ["As", 0.875, 0.375, 0.1321], ["As", 0.625, 0.625, 0.1321], ["As", 0.875, 0.875, 0.1321], ["Ga", 0.9979, 0.999, 0.0902], ["Ga", 0.2554, 0.2461, 0.0894], ["Ga", 0.998, 0.502, 0.0877], ["Ga", 0.2489, 0.7516, 0.088], ["Ga", 0.5052, 0.9958, 0.0839], ["Ga", 0.7484, 0.2491, 0.0884], ["Ga", 0.5016, 0.4998, 0.0879], ["Ga", 0.7467, 0.7528, 0.0842], ["As", 0.1343, 0.378, 0.0476], ["As", 0.375, 0.1246, 0.0431], ["As", 0.1123, 0.8717, 0.0463], ["As", 0.3859, 0.6376, 0.0446], ["As", 0.6195, 0.3638, 0.0446], ["As", 0.8797, 0.1248, 0.0445], ["As", 0.6365, 0.8831, 0.0327], ["As", 0.8672, 0.6148, 0.0411], ["Ga", 0.0309, 0.2308, 0.0074], ["Ga", 0.2343, 0.0027, 0.0055], ["Ga", 0.9756, 0.7622, 0.0014], ["Ga", 0.2794, 0.4897, 0.0077], ["Ga", 0.4805, 0.2641, 0.9969], ["Ga", 0.8017, 0.0042, 0.9877], ["Ga", 0.5299, 0.7233, 0.9938], ["Ga", 0.7329, 0.4864, 0.9984], ["O", 0.3256, 0.5289, 0.7329], ["Ga", 0.1143, 0.8642, 0.6476], ["Hf", 0.6336, 0.7805, 0.6869], ["O", 0.8483, 0.079, 0.7125], ["O", 0.8428, 0.2435, 0.8756], ["O", 0.2338, 0.7326, 0.5686], ["Hf", 0.6114, 0.1236, 0.8084], ["Ga", 0.328, 0.4135, 0.9245], ["O", 0.4295, 0.0945, 0.6916], ["O", 0.3547, 0.7534, 0.7721], ["O", 0.0885, 0.1392, 0.7414], ["O", 0.0818, 0.1978, 0.879], ["O", 0.9505, 0.4435, 0.8396], ["Hf", 0.9674, 0.755, 0.7298], ["O", 0.2749, 0.0177, 0.9013], ["Ga", 0.8203, 0.3435, 0.8253], ["Hf", 0.3338, 0.2412, 0.7979], ["Hf", 0.2678, 0.3981, 0.6876], ["Hf", 0.8734, 0.0584, 0.8793], ["O", 0.83, 0.3515, 0.698], ["O", 0.0014, 0.9504, 0.8982], ["O", 0.7588, 0.6832, 0.9158], ["O", 0.7948, 0.7031, 0.8135], ["O", 0.6075, 0.9134, 0.7344], ["Hf", 0.2409, 0.1127, 0.7053], ["Ga", 0.4687, 0.507, 0.7598], ["O", 0.6649, 0.4835, 0.8617], ["Hf", 0.6063, 0.5927, 0.912], ["Hf", 0.7667, 0.5731, 0.6082], ["O", 0.2949, 0.2657, 0.7355], ["O", 0.5882, 0.0614, 0.865], ["O", 0.6359, 0.6308, 0.6521], ["O", 0.8671, 0.8693, 0.4678], ["O", 0.4458, 0.3986, 0.8004], ["Hf", 0.5586, 0.1986, 0.506], ["O", 0.465, 0.4611, 0.8975], ["O", 0.9645, 0.8216, 0.6688], ["Ga", 0.713, 0.3853, 0.7365], ["O", 0.5243, 0.3125, 0.5562], ["O", 0.151, 0.778, 0.7289], ["O", 0.8933, 0.5367, 0.6482], ["Hf", 0.3129, 0.6962, 0.7067], ["Hf", 0.8439, 0.362, 0.5219], ["O", 0.7621, 0.037, 0.7947], ["O", 0.1346, 0.1182, 0.9803], ["O", 0.3731, 0.5368, 0.5726], ["O", 0.3693, 0.5612, 0.6581], ["O", 0.0633, 0.1381, 0.5734], ["Hf", 0.9303, 0.0783, 0.7672], ["O", 0.9914, 0.6728, 0.87], ["O", 0.0543, 0.9861, 0.5009], ["O", 0.4456, 0.7693, 0.5285], ["Hf", 0.5905, 0.8804, 0.8794], ["O", 0.6235, 0.1306, 0.4519], ["O", 0.4955, 0.9606, 0.9245], ["Hf", 0.1277, 0.6096, 0.9102], ["Hf", 0.2406, 0.595, 0.6117], ["O", 0.0452, 0.8763, 0.5954], ["O", 0.4612, 0.1083, 0.7772], ["Ga", 0.1509, 0.1045, 0.5253], ["Hf", 0.8597, 0.8816, 0.6181], ["O", 0.4919, 0.7326, 0.9363], ["Hf", 0.896, 0.7856, 0.9097], ["O", 0.2989, 0.9654, 0.7377], ["O", 0.1522, 0.8776, 0.8204], ["Ga", 0.4692, 0.7572, 0.8143], ["Ga", 0.5722, 0.6767, 0.5161], ["O", 0.2223, 0.2362, 0.6579], ["O", 0.1526, 0.5344, 0.5573], ["O", 0.9884, 0.725, 0.5244], ["O", 0.7124, 0.7283, 0.4935], ["O", 0.8041, 0.2897, 0.5804], ["O", 0.8733, 0.5059, 0.5612], ["O", 0.8201, 0.1084, 0.9416], ["O", 0.4668, 0.5603, 0.4935], ["O", 0.6164, 0.5869, 0.9774], ["Ga", 0.4638, 0.9896, 0.735], ["O", 0.9143, 0.259, 0.7824], ["Ga", 0.3802, 0.9103, 0.5102], ["O", 0.9145, 0.2088, 0.5123], ["O", 0.3879, 0.3913, 0.9818], ["O", 0.9902, 0.6232, 0.7677], ["O", 0.4325, 0.3189, 0.4687], ["O", 0.7586, 0.4621, 0.7852], ["Ga", 0.5309, 0.2226, 0.6892], ["O", 0.9788, 0.2594, 0.6493], ["O", 0.5974, 0.8743, 0.8132], ["O", 0.442, 0.351, 0.672], ["Ga", 0.0871, 0.3503, 0.8532], ["O", 0.6327, 0.5776, 0.5562], ["O", 0.0037, 0.2905, 0.9536], ["O", 0.2986, 0.8837, 0.9764], ["O", 0.6171, 0.4317, 0.6169], ["O", 0.0173, 0.6974, 0.95], ["O", 0.2375, 0.7273, 0.8975], ["O", 0.0885, 0.3978, 0.7157], ["O", 0.1458, 0.0225, 0.659], ["O", 0.7756, 0.9087, 0.882], ["Ga", 0.0629, 0.3019, 0.7599], ["O", 0.7737, 0.7507, 0.7264], ["O", 0.7649, 0.4056, 0.9503], ["Hf", 0.7404, 0.8568, 0.7773], ["Ga", 0.0985, 0.165, 0.6279], ["Hf", 0.8544, 0.1138, 0.5597], ["Ga", 0.6789, 0.5882, 0.817], ["Ga", 0.5312, 0.4973, 0.6636], ["O", 0.8755, 0.8659, 0.9702], ["O", 0.1958, 0.5486, 0.4741], ["Hf", 0.4355, 0.1237, 0.9034], ["O", 0.2106, 0.2149, 0.4934], ["O", 0.6348, 0.2387, 0.7335], ["O", 0.4714, 0.0459, 0.4996], ["O", 0.4448, 0.2345, 0.8517], ["O", 0.8385, 0.937, 0.5541], ["Hf", 0.1242, 0.8454, 0.5402], ["O", 0.8643, 0.0669, 0.6216], ["Ga", 0.0079, 0.5655, 0.5366], ["O", 0.1665, 0.3309, 0.8033], ["O", 0.2946, 0.2522, 0.9213], ["O", 0.7066, 0.8821, 0.647], ["O", 0.2301, 0.5276, 0.9546], ["Ga", 0.6443, 0.2663, 0.5943], ["Hf", 0.8191, 0.1883, 0.669], ["O", 0.9663, 0.4657, 0.491], ["O", 0.2554, 0.9764, 0.5408], ["Ga", 0.5351, 0.378, 0.8505], ["O", 0.4168, 0.8508, 0.8581], ["O", 0.5217, 0.2005, 0.9474], ["O", 0.6723, 0.1355, 0.5501], ["O", 0.5465, 0.6306, 0.7859], ["O", 0.5857, 0.4847, 0.7192], ["O", 0.9244, 0.89, 0.7653], ["Ga", 0.9805, 0.4172, 0.671], ["O", 0.1519, 0.4763, 0.6465], ["O", 0.1784, 0.4514, 0.8837], ["Ga", 0.938, 0.6059, 0.8201], ["O", 0.4561, 0.7784, 0.6926], ["Ga", 0.8456, 0.2784, 0.9327], ["O", 0.6461, 0.1979, 0.6465], ["Ga", 0.8385, 0.7976, 0.5241], ["Hf", 0.2927, 0.6191, 0.5186], ["Hf", 0.1423, 0.0166, 0.8554], ["O", 0.7026, 0.3229, 0.4876], ["Ga", 0.5175, 0.4708, 0.5688], ["O", 0.2165, 0.7379, 0.6527], ["Ga", 0.228, 0.8551, 0.7737], ["O", 0.663, 0.2809, 0.8239], ["Hf", 0.3453, 0.8504, 0.9194], ["O", 0.9773, 0.0583, 0.828], ["O", 0.5808, 0.697, 0.8613], ["Ga", 0.1422, 0.2063, 0.9315], ["O", 0.2463, 0.1092, 0.8192], ["O", 0.386, 0.8913, 0.4519], ["O", 0.2281, 0.7729, 0.4913], ["O", 0.8114, 0.7325, 0.5859]]}, "structure_after_r2scan": {"lattice_angstrom": [[11.336, 0.0, 0.0], [0.0, 11.336, 0.0], [0.0, 0.0, 32.176]], "sites_fractional": [["Ga", 0.9785, 0.9721, 0.4482], ["Ga", 0.2848, 0.2508, 0.4465], ["Ga", 0.0569, 0.4976, 0.4447], ["Ga", 0.2686, 0.7826, 0.4343], ["Ga", 0.501, 0.0069, 0.4376], ["Ga", 0.7236, 0.2429, 0.4322], ["Ga", 0.4706, 0.4666, 0.4448], ["Ga", 0.7669, 0.7642, 0.4372], ["As", 0.1436, 0.3611, 0.3979], ["As", 0.376, 0.1254, 0.394], ["As", 0.1159, 0.8823, 0.3962], ["As", 0.3718, 0.6205, 0.3982], ["As", 0.6198, 0.3905, 0.3939], ["As", 0.8812, 0.1248, 0.4019], ["As", 0.6263, 0.8731, 0.3962], ["As", 0.893, 0.6181, 0.4018], ["Ga", 0.0033, 0.2484, 0.3543], ["Ga", 0.2474, 0.0017, 0.3521], ["Ga", 0.9988, 0.748, 0.3529], ["Ga", 0.2491, 0.4997, 0.3524], ["Ga", 0.5001, 0.2532, 0.3516], ["Ga", 0.7537, 0.002, 0.3539], ["Ga", 0.4994, 0.7453, 0.3532], ["Ga", 0.7591, 0.5084, 0.3532], ["As", 0.125, 0.125, 0.3083], ["As", 0.375, 0.375, 0.3083], ["As", 0.125, 0.625, 0.3083], ["As", 0.375, 0.875, 0.3083], ["As", 0.625, 0.125, 0.3083], ["As", 0.875, 0.375, 0.3083], ["As", 0.625, 0.625, 0.3083], ["As", 0.875, 0.875, 0.3083], ["Ga", 0.0, 0.0, 0.2642], ["Ga", 0.25, 0.25, 0.2642], ["Ga", 0.0, 0.5, 0.2642], ["Ga", 0.25, 0.75, 0.2642], ["Ga", 0.5, 0.0, 0.2642], ["Ga", 0.75, 0.25, 0.2642], ["Ga", 0.5, 0.5, 0.2642], ["Ga", 0.75, 0.75, 0.2642], ["As", 0.125, 0.375, 0.2202], ["As", 0.375, 0.125, 0.2202], ["As", 0.125, 0.875, 0.2202], ["As", 0.375, 0.625, 0.2202], ["As", 0.625, 0.375, 0.2202], ["As", 0.875, 0.125, 0.2202], ["As", 0.625, 0.875, 0.2202], ["As", 0.875, 0.625, 0.2202], ["Ga", 0.0, 0.25, 0.1762], ["Ga", 0.25, 0.0, 0.1762], ["Ga", 0.0, 0.75, 0.1762], ["Ga", 0.25, 0.5, 0.1762], ["Ga", 0.5, 0.25, 0.1762], ["Ga", 0.75, 0.0, 0.1762], ["Ga", 0.5, 0.75, 0.1762], ["Ga", 0.75, 0.5, 0.1762], ["As", 0.125, 0.125, 0.1321], ["As", 0.375, 0.375, 0.1321], ["As", 0.125, 0.625, 0.1321], ["As", 0.375, 0.875, 0.1321], ["As", 0.625, 0.125, 0.1321], ["As", 0.875, 0.375, 0.1321], ["As", 0.625, 0.625, 0.1321], ["As", 0.875, 0.875, 0.1321], ["Ga", 0.9973, 0.9996, 0.0899], ["Ga", 0.254, 0.2475, 0.0892], ["Ga", 0.9968, 0.5028, 0.0878], ["Ga", 0.2475, 0.7529, 0.088], ["Ga", 0.5041, 0.9967, 0.084], ["Ga", 0.7469, 0.2508, 0.0883], ["Ga", 0.5007, 0.5001, 0.0877], ["Ga", 0.7458, 0.7537, 0.0842], ["As", 0.1318, 0.3791, 0.0471], ["As", 0.3732, 0.1251, 0.043], ["As", 0.1103, 0.8713, 0.0457], ["As", 0.3835, 0.6379, 0.0446], ["As", 0.617, 0.3642, 0.0439], ["As", 0.8778, 0.1264, 0.0445], ["As", 0.634, 0.8841, 0.0326], ["As", 0.8652, 0.6154, 0.041], ["Ga", 0.0289, 0.2314, 0.0073], ["Ga", 0.2316, 0.0038, 0.0054], ["Ga", 0.9706, 0.7643, 0.0012], ["Ga", 0.2759, 0.4913, 0.0075], ["Ga", 0.4766, 0.2645, 0.9961], ["Ga", 0.7973, 0.0065, 0.9881], ["Ga", 0.5251, 0.7237, 0.994], ["Ga", 0.7296, 0.4893, 0.998], ["O", 0.3201, 0.5297, 0.732], ["Ga", 0.108, 0.864, 0.6467], ["Hf", 0.6262, 0.7814, 0.6852], ["O", 0.8431, 0.0848, 0.7112], ["O", 0.8395, 0.249, 0.8755], ["O", 0.2276, 0.7298, 0.5674], ["Hf", 0.6067, 0.1333, 0.8034], ["Ga", 0.3235, 0.4153, 0.9249], ["O", 0.4228, 0.0965, 0.6911], ["O", 0.3458, 0.7527, 0.7711], ["O", 0.0813, 0.1414, 0.7407], ["O", 0.0757, 0.1983, 0.8786], ["O", 0.9431, 0.448, 0.8385], ["Hf", 0.959, 0.7568, 0.7286], ["O", 0.2709, 0.0191, 0.8998], ["Ga", 0.8131, 0.3481, 0.8252], ["Hf", 0.3251, 0.2449, 0.7978], ["Hf", 0.2617, 0.3976, 0.687], ["Hf", 0.8728, 0.064, 0.8801], ["O", 0.8228, 0.3516, 0.6968], ["O", 0.999, 0.9542, 0.8984], ["O", 0.7504, 0.693, 0.9143], ["O", 0.7882, 0.707, 0.8123], ["O", 0.5992, 0.916, 0.7319], ["Hf", 0.234, 0.114, 0.7047], ["Ga", 0.4638, 0.5084, 0.7586], ["O", 0.6578, 0.4886, 0.8613], ["Hf", 0.5991, 0.5983, 0.9118], ["Hf", 0.76, 0.573, 0.6069], ["O", 0.2865, 0.2674, 0.7348], ["O", 0.5755, 0.0651, 0.8596], ["O", 0.6288, 0.6309, 0.6511], ["O", 0.8631, 0.8682, 0.4664], ["O", 0.4404, 0.4009, 0.7993], ["Hf", 0.553, 0.1999, 0.5046], ["O", 0.4579, 0.4659, 0.8969], ["O", 0.9578, 0.8217, 0.6674], ["Ga", 0.7083, 0.3867, 0.7358], ["O", 0.519, 0.3121, 0.5553], ["O", 0.1422, 0.7803, 0.7273], ["O", 0.8869, 0.5369, 0.647], ["Hf", 0.3055, 0.6964, 0.7059], ["Hf", 0.8381, 0.3607, 0.5207], ["O", 0.7532, 0.0402, 0.7913], ["O", 0.1329, 0.1205, 0.9803], ["O", 0.3656, 0.5341, 0.5718], ["O", 0.3618, 0.559, 0.657], ["O", 0.0581, 0.1365, 0.5724], ["Hf", 0.9238, 0.0805, 0.7665], ["O", 0.9848, 0.6769, 0.8697], ["O", 0.0486, 0.9846, 0.5004], ["O", 0.4403, 0.7707, 0.5281], ["Hf", 0.5876, 0.8882, 0.8757], ["O", 0.6203, 0.1294, 0.451], ["O", 0.4941, 0.962, 0.9217], ["Hf", 0.1218, 0.6121, 0.9102], ["Hf", 0.2336, 0.5939, 0.6105], ["O", 0.0404, 0.8751, 0.5944], ["O", 0.4512, 0.1107, 0.7764], ["Ga", 0.1458, 0.103, 0.5244], ["Hf", 0.854, 0.8809, 0.6168], ["O", 0.4819, 0.7307, 0.9368], ["Hf", 0.8907, 0.7904, 0.9095], ["O", 0.2913, 0.966, 0.7368], ["O", 0.1438, 0.8791, 0.8191], ["Ga", 0.4608, 0.7575, 0.8135], ["Ga", 0.5655, 0.6773, 0.5155], ["O", 0.2172, 0.2361, 0.6569], ["O", 0.1435, 0.5325, 0.557], ["O", 0.9822, 0.7244, 0.5235], ["O", 0.7069, 0.7274, 0.4925], ["O", 0.7986, 0.2885, 0.5796], ["O", 0.8652, 0.5052, 0.5601], ["O", 0.8167, 0.112, 0.9419], ["O", 0.4597, 0.5618, 0.4925], ["O", 0.6145, 0.5904, 0.9769], ["Ga", 0.4553, 0.9912, 0.7345], ["O", 0.9051, 0.2612, 0.782], ["Ga", 0.3782, 0.9121, 0.5101], ["O", 0.9088, 0.2077, 0.5111], ["O", 0.3842, 0.3926, 0.9815], ["O", 0.9831, 0.6276, 0.7673], ["O", 0.4283, 0.3186, 0.4678], ["O", 0.75, 0.4644, 0.7845], ["Ga", 0.5259, 0.2228, 0.6892], ["O", 0.9755, 0.2613, 0.6473], ["O", 0.5894, 0.8735, 0.8101], ["O", 0.4366, 0.3503, 0.6721], ["Ga", 0.078, 0.3526, 0.8533], ["O", 0.6247, 0.5782, 0.5557], ["O", 0.0001, 0.2911, 0.9536], ["O", 0.2979, 0.8878, 0.9754], ["O", 0.611, 0.4306, 0.6161], ["O", 0.0106, 0.699, 0.9497], ["O", 0.2313, 0.7302, 0.8973], ["O", 0.0819, 0.3977, 0.715], ["O", 0.1394, 0.0225, 0.6586], ["O", 0.7721, 0.9168, 0.8807], ["Ga", 0.0544, 0.3039, 0.7595], ["O", 0.7662, 0.7529, 0.7246], ["O", 0.763, 0.4098, 0.9499], ["Hf", 0.7326, 0.8601, 0.7752], ["Ga", 0.0943, 0.164, 0.6267], ["Hf", 0.8499, 0.113, 0.5586], ["Ga", 0.6712, 0.5929, 0.8166], ["Ga", 0.525, 0.4966, 0.6626], ["O", 0.8719, 0.8692, 0.9702], ["O", 0.1907, 0.5438, 0.4729], ["Hf", 0.4298, 0.1259, 0.9017], ["O", 0.2045, 0.2138, 0.4924], ["O", 0.6245, 0.2408, 0.7357], ["O", 0.4681, 0.0468, 0.4992], ["O", 0.4329, 0.242, 0.8515], ["O", 0.832, 0.9367, 0.553], ["Hf", 0.1195, 0.8436, 0.539], ["O", 0.8606, 0.0661, 0.6204], ["Ga", 0.9999, 0.5648, 0.5355], ["O", 0.1574, 0.3324, 0.8031], ["O", 0.2888, 0.2548, 0.9206], ["O", 0.7006, 0.8811, 0.6453], ["O", 0.2249, 0.5296, 0.9544], ["Ga", 0.6381, 0.2629, 0.5932], ["Hf", 0.8167, 0.1904, 0.6667], ["O", 0.959, 0.4651, 0.4898], ["O", 0.2502, 0.9748, 0.5395], ["Ga", 0.5275, 0.3828, 0.8503], ["O", 0.4103, 0.853, 0.8567], ["O", 0.5156, 0.2016, 0.946], ["O", 0.6659, 0.1348, 0.5498], ["O", 0.5399, 0.6328, 0.7845], ["O", 0.5807, 0.485, 0.7181], ["O", 0.9173, 0.8933, 0.7632], ["Ga", 0.9789, 0.4194, 0.6687], ["O", 0.1429, 0.4763, 0.6462], ["O", 0.1676, 0.454, 0.8835], ["Ga", 0.932, 0.6113, 0.8199], ["O", 0.4486, 0.7761, 0.6913], ["Ga", 0.8421, 0.2818, 0.9329], ["O", 0.6415, 0.1992, 0.6466], ["Ga", 0.833, 0.7982, 0.5226], ["Hf", 0.2855, 0.6153, 0.5174], ["Hf", 0.1374, 0.0173, 0.8545], ["O", 0.6974, 0.3227, 0.4867], ["Ga", 0.511, 0.4697, 0.5684], ["O", 0.2093, 0.7369, 0.6516], ["Ga", 0.2197, 0.8551, 0.7725], ["O", 0.6564, 0.2848, 0.825], ["Hf", 0.343, 0.8508, 0.9187], ["O", 0.9706, 0.0592, 0.8271], ["O", 0.5744, 0.7014, 0.8603], ["Ga", 0.1377, 0.2073, 0.9311], ["O", 0.2385, 0.1106, 0.8176], ["O", 0.3811, 0.8914, 0.4519], ["O", 0.22, 0.768, 0.4901], ["O", 0.806, 0.7319, 0.5852]]}, "definitions": "The barrier for holes is the channel's valence edge less the insulator's, and that for electrons is the insulator's conduction edge less the channel's. By our own rule, the glass's valence edge passes over one filled level for every 20 anions, which in oxides usually puts it 0.2 to 0.7 eV under the highest, and with nitrogen can put it further. Its conduction edge passes over up to as many empty levels that are spread over fewer than ten atoms.", "run_times": ["r²SCAN and HSE06 on the channel's crystal in our DFT code (8 atoms): 46 s on 16 vCPUs (Intel Xeon).", "melt, quench and vibrations of the glass with PET-MAD, 6 runs (110 atoms): 1,076 to 1,685 s each on 4 vCPUs (Intel Xeon).", "r²SCAN relaxation of the glass in our DFT code, 6 runs (110 atoms): 216 to 539 s each on 16 vCPUs (AMD EPYC).", "levels of the glass in our DFT code, once with HSE06 and twice with dielectric-dependent PBE0, 6 runs (110 atoms): 463 to 854 s each on 16 vCPUs (AMD EPYC, Intel Xeon).", "melt and quench of the insulator on the channel with PET-MAD, 10 runs (243 atoms): 553 to 1,423 s each on 16 vCPUs (AMD EPYC, Intel Xeon).", "r²SCAN relaxation of the stack in our DFT code, 10 runs (243 atoms): 373 to 686 s each on 16 vCPUs (AMD EPYC, Intel Xeon)."]}